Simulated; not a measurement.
{"fragment": "O", "formula": "O", "covered_by": "(Cp)*, 2 in the cell, or 1.3 a nm²", "abbreviations": {"Cp": "cyclopentadienyl, C5H5"}, "face": "Rh(111)", "about": "Part of a network of reactions for the thermal atomic layer deposition of Rh on itself. The slab was cut from the crystal at rev-vdW-DF2's lattice (a = 3.811 Å), and is 6.6 Å thick, with its lowest 50% of atoms held. In rev-vdW-DF2's tests of this slab with Cl, CO and an adatom, a finer k-mesh than the energies' moved an energy of adsorption by up to 0.01 eV (0.6%), a wider cell (where the site was the same) by 0.04 eV (2.1%), and more held layers by 0.06 eV (3.0%), where the percentages are of those energies' mean size. The clean slab has no moment in rev-vdW-DF2, but r²SCAN+rVV10 has a magnetic state that is 3 meV an atom lower, which isn't used.", "method": "Plane-wave PAW DFT in our DFT code. rev-vdW-DF2 made the structures and vibrations, from starts that learned potentials proposed, and r²SCAN+rVV10, optB88-vdW and RPBE are single points on those structures. optB88-vdW is close kin to rev-vdW-DF2, so their agreement shows little. RPBE has no dispersion, so it binds large fragments too weakly, to the slab and to each other. A star marks what is adsorbed. Energies are electronic, with no zero-point energy unless they say so. PET-MAD ran with D3 dispersion. The slab is Rh100, with its lowest 50 atoms held, in a cell of 1.57 nm² by 22.5 Å, with a dipole correction. Its k-mesh is 2×2 shifted for structures and 3×3 for energies, which are extrapolated from a Gaussian smearing of 0.2 eV. Each energy had a search for lower electronic states. rev-vdW-DF2's also tested for a magnet, and the other methods have spin only where it found one. In a bond or a structure the slab's atoms are marked (s) and the layer's (l), and z is from the slab's highest atom under the layer alone. Atoms count as bonded within 1.22 times the sum of their covalent radii plus 0.1 Å, and hollows of different stacking aren't told apart. Wavenumbers are with the slab held still, so by the reduced mass the stretch of a bond to one of its atoms is too low, by up to about half where that atom is much the lighter. The layer is held still too, so the stretch of a heavy atom's bond to one of its light atoms can be several times too low. The layer's copies are spectators, and whatever the equation names is added to them. Every structure has that same count, which stay whole on the slab but are arranged anew, and its energy is taken against the layer alone, as its own search arranged it, which needn't be the lowest way. What is added can squeeze the spectators into the rest of a small cell, which can cost more than on a wide face at this coverage. Only a metal atom that is added, bare or in a complex, may bond to spectators, and not if one of its ligands is their like. Any other bond to one counts as another species, and so as another step. Whether such a layer would form, or last at a process's temperature, isn't tested here.", "the_layer_alone_in_rev-vdW-DF2": {"copies_by_their_bonds": {"C to 1 Rh (×5)": 2}}, "known_errors": ["Against 9 binding energies of H, O and small molecules on Ru, Rh and Ir, derived from measurements, the mean absolute error was 0.33 eV (29% of the mean size) in rev-vdW-DF2, 0.49 (43%) in r²SCAN+rVV10, 0.33 (29%) in optB88-vdW and 0.29 (25%) in RPBE. In rev-vdW-DF2, all of them were too strong. RPBE's error is mostly that of NH₃ and two alkanes, which it binds too weakly or not at all. In rev-vdW-DF2, 7 differences between them of over 0.2 eV (0.61 on average) were 25% off, and 100% had the right sign. So rev-vdW-DF2 missed our pass mark (0.2 eV and 25%, with differences under 50% off and 85% right in sign). Trends between faces are barely tested. No measured case had a halogen, a precursor or a large ligand, or was on Mo or a compound.", "That check is of clean faces. Among spectators only two values were checked, water's binding among O on Ru and CO's barrier to burning among O on Rh (with 0.44 of a layer, against the measured 0.5), and the mean absolute error was 0.18 eV (20% of the mean size) in rev-vdW-DF2, 0.33 (37%) in r²SCAN+rVV10, 0.18 (21%) in optB88-vdW and 0.27 (30%) in RPBE. These are too few for a pass.", "A lower arrangement may exist. A fragment that is no step's reactant has seldom had such a start.", "Of 161 random states and tops on covered faces, a search twice as long from another seed found one lower by over 0.1 eV for 29 (18%), by 1.12 eV at most, and only a higher one for 25. It found one for 1 of the 2 that had none.", "In 14 random cases with no spin in the narrower cells, VASP's r²SCAN+rVV10 gave the saddles' heights over their two ends within 0.008 eV of this program's on average (1.0% of their mean size), and 0.04 eV at worst."], "search": "The learned potential PET-MAD relaxed 56 starts, and then 32 changes to the lowest. Another learned potential relaxed the lowest again. DFT relaxed 4 of the proposed structures.", "reaction": "H2O(g) → O* + H2(g)", "its_energy_eV": {"covered": {"rev-vdW-DF2": 0.21, "r²SCAN+rVV10": 0.17, "optB88-vdW": 0.15, "RPBE": 0.65, "range": "0.50 eV, 169% of their mean size (0.06 eV without RPBE)", "signs": "agree"}, "clean": {"rev-vdW-DF2": 0.21, "r²SCAN+rVV10": 0.17, "optB88-vdW": 0.16, "RPBE": 0.61}}, "rise_from_the_clean_face_eV": {"rev-vdW-DF2": -0.01, "r²SCAN+rVV10": 0.01, "optB88-vdW": -0.01, "RPBE": 0.04, "range": "0.05 eV, of values near zero (0.02 eV without RPBE)", "signs": "too near zero to tell"}, "in_rev-vdW-DF2": {"bonded": "O to 3 Rh", "bonded_on_the_clean_face": "O to 3 Rh", "bonds_to_the_slab_Å": {"O1–Rh(s)": [1.99, 2.0, 2.02]}, "bader_charge_e": -0.78, "work_function_eV": {"the_layer_alone": 4.38, "with_it": 4.45}, "wavenumbers_cm-1": "331 361 481", "to_the_nearest_spectators_Å": ["O1–H(l) 2.35", "O1–H(l) 4.74"], "structure_Å": "O1 0.00 0.00 1.15; Rh(s) 0.01 -1.57 -0.12; Rh(s) -1.38 0.76 -0.09; Rh(s) 1.36 0.77 -0.09; H(l) -1.36 -1.47 2.39; H(l) -2.08 4.08 2.36"}, "notes": ["Some of the clean face's values are from a cell of another width."], "run_times": ["a search for a fragment's layers with the learned potential PET-MAD (160 atoms): 1,438 s on 16 vCPUs (AMD EPYC).", "anneals by molecular dynamics, and relaxations with a learned potential, and not DFT (120 atoms): 133 s on one shared H100.", "relaxations with a learned potential, and not DFT, 2 runs (120 to 121 atoms): 1 s each on one shared H100.", "rev-vdW-DF2 relaxation of a slab in our DFT code, 8 runs (120 to 121 atoms): 124 to 618 s each on 16 vCPUs (AMD EPYC, Intel Xeon).", "rev-vdW-DF2 single point on a slab in our DFT code, with a search for lower electronic states, 4 runs (120 to 121 atoms): 63 to 3,073 s each on 16 vCPUs (AMD EPYC, Intel Xeon).", "a search for a fragment's poses with the learned potential PET-MAD (101 atoms): 51 s on 16 vCPUs (AMD EPYC).", "a search for a fragment's poses among spectators with the learned potential PET-MAD (121 atoms): 245 s on 16 vCPUs (Intel Xeon).", "r²SCAN+rVV10 single point on a slab in our DFT code, with a search for lower electronic states, 2 runs (120 to 121 atoms): 796 to 813 s each on 16 vCPUs (Intel Xeon).", "optB88-vdW single point on a slab in our DFT code, with a search for lower electronic states, 2 runs (120 to 121 atoms): 145 to 164 s each on 16 vCPUs (AMD EPYC).", "RPBE single point on a slab in our DFT code, with a search for lower electronic states, 2 runs (120 to 121 atoms): 152 to 357 s each on 16 vCPUs (Intel Xeon).", "rev-vdW-DF2 force constants of an adsorbate by finite differences in our DFT code (121 atoms): 386 s on 16 vCPUs (Intel Xeon)."]}